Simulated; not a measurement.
{"formula": "EuOs4Sb12", "space_group": "Im-3", "property": "plasma frequency and Fermi velocity", "method": {"name": "r²SCAN+rVV10", "program": "The DFT code and BoltzTraP2 26.3.1", "known_error": "In our tests on 28 metals, its plasma frequencies missed the measured ones by 13% in the median and were mostly too high, most of all in the magnets Fe and FeSn, at 1.7 and 2.6 times the measured."}, "notes": ["BoltzTraP2 interpolated the bands from 213 irreducible k-points. The sums over the Fermi surface are at 300 K, without spin–orbit coupling. The plasma frequency is Drude's, unscreened. All electrons are taken to have one mean free path λ, which isn't calculated. Correlations that make electrons heavier are left out.", "These are the figures of the magnetic order that is given, and can change much with that order.", "The remaining notes are on the crystal's structure and ground state.", "r²SCAN puts Eu's filled 4f levels too high, which narrows the gap of a compound of divalent Eu or closes it, and its volume can be 5% too small."], "caution": "The crystal's structure or ground state is in some doubt; see the notes after the results.", "structure": {"cell": {"a": 9.336}, "sites": [["Eu", "2a", 0, 0, 0], ["Os", "8c", 0.25, 0.25, 0.25], ["Sb", "24g", 0, 0.1567, 0.3409]], "relaxed_in": "r²SCAN+rVV10", "starting_structure": "a calculated one from the Materials Project"}, "values": {"plasma_frequency_eV": 1.94, "rms_fermi_velocity_1e5_m_per_s": 2.05, "resistivity_times_mean_free_path_1e-16_ohm_m2": 30.9, "spin_polarisation_of_current_percent": 12}, "ground_state": {"method": "r²SCAN+rVV10", "program": "dft", "energy_above_hull_meV_per_atom": 0, "magnetic_order": "ferromagnetic"}, "notes_on_the_results": {"notes": ["The mean plasma frequency is 1.45 eV for the majority spin and 1.29 eV for the minority spin, which add in squares. In these sums the two spins have 0.57 and 0.24 states per eV and atom, with root-mean-square velocities of 1.83 and 2.50 × 10⁵ m/s. With one relaxation time, the current's spin polarisation is 12%, in favour of the majority spin.", "The remaining notes are on the crystal's structure and ground state.", "The ground state's Fermi level lies about 0.8 eV below a gap of about 0.5 eV, with 2 holes between them for every 17 atoms.", "r²SCAN+rVV10 can choose the wrong magnetic order in a metal."]}, "run_times": {"this_property": ["r²SCAN+rVV10 single point with band energies, 7 runs (17 atoms, 6×6×6 k-mesh, spin-polarised): from 22 s (bands at 18 k-points) to 97 s (bands at 320 k-points) on 16 vCPUs (AMD EPYC), summing to 7.1 min.", "BoltzTraP2, band interpolation and Boltzmann transport, 4 runs (17 atoms, 16 bands): from 4 s (18 irreducible k-points) to 4 s (213 irreducible k-points) on 4 vCPUs (AMD EPYC), summing to 16 s.", "Together these used 1.9 vCPU-hours."]}}